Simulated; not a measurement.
{"step": "Si2H6* → 2 SiH3*", "covered_by": "PF3*, 7 in the cell, or 4.4 a nm²", "face": "PtSi(011)", "about": "Part of a network of reactions for the thermal atomic layer deposition of PtSi on itself. The slab was cut from the crystal at rev-vdW-DF2's lattice (a = 5.657, b = 3.626, c = 5.967 Å), and is 8.2 Å thick, with its lowest 50% of atoms held and Si outermost. In rev-vdW-DF2 it had the lowest surface energy of 37 endings of 9 low-index faces that aren't polar, each in its smallest cell, at chemical potentials midway between those of the film's equilibria with its two neighbouring solids. In rev-vdW-DF2's tests of this slab with Cl, CO and an adatom, a finer k-mesh than the energies' moved an energy of adsorption by up to 0.02 eV (1.4%), and more held layers by 0.11 eV (9.7%), where the percentages are of those energies' mean size.", "method": "Plane-wave PAW DFT in our DFT code. rev-vdW-DF2 made the structures and vibrations, from starts that learned potentials proposed, and r²SCAN+rVV10, optB88-vdW and RPBE are single points on those structures. optB88-vdW is close kin to rev-vdW-DF2, so their agreement shows little. RPBE has no dispersion, so it binds large fragments too weakly, to the slab and to each other. A star marks what is adsorbed. Energies are electronic, with no zero-point energy unless they say so. PET-MAD ran with D3 dispersion. The slab is Pt48Si48, with its lowest 48 atoms held, in a cell of 1.58 nm² by 27.5 Å, with a dipole correction. Its k-mesh is 2×2 shifted for structures and 2×2 shifted for energies, which are extrapolated from a Gaussian smearing of 0.2 eV. Each energy had a search for lower electronic states. rev-vdW-DF2's also tested for a magnet, and the other methods have spin only where it found one. In a bond or a structure the slab's atoms are marked (s) and the layer's (l), and z is from the slab's highest atom under the layer alone. Atoms count as bonded within 1.22 times the sum of their covalent radii plus 0.1 Å, and hollows of different stacking aren't told apart. Wavenumbers are with the slab held still, so by the reduced mass the stretch of a bond to one of its atoms is too low, by up to about half where that atom is much the lighter. The layer is held still too, so the stretch of a heavy atom's bond to one of its light atoms can be several times too low. The layer's copies are spectators, and whatever the equation names is added to them. Every structure has that same count, which stay whole on the slab but are arranged anew, and its energy is taken against the layer alone, as its own search arranged it, which needn't be the lowest way. What is added can squeeze the spectators into the rest of a small cell, which can cost more than on a wide face at this coverage. Only a metal atom that is added, bare or in a complex, may bond to spectators, and not if one of its ligands is their like. Any other bond to one counts as another species, and so as another step. Whether such a layer would form, or last at a process's temperature, isn't tested here. Each reactant and product is at its lowest found, in a cell of its own with the whole layer. But Si2H6* was sought by landing the free molecule, so a lower form may lie behind a barrier. A path may pass through such a form, and the values still count from the given one.", "the_layer_alone_in_rev-vdW-DF2": {"copies_by_their_bonds": {"P to 1 Pt": 3, "P to 1 Si": 2, "P to 2 Si": 2}}, "search": "The learned potential PET-MAD began 18 scans and 40 guesses with the bonds half made, tried tops in 112 further arrangements of the spectators, and refined the lowest.", "known_errors": ["Against 15 barriers of small molecules on Ru, Rh, Ir and NiAl, derived from measurements (three are those of functionals that match molecular beams, one of them RPBE), the mean absolute error was 0.41 eV (46% of the mean size) in rev-vdW-DF2, 0.50 (55%) in r²SCAN+rVV10, 0.35 (39%) in optB88-vdW and 0.16 (18%) in RPBE. On average rev-vdW-DF2 put the 7 from the gas 0.56 eV (77%) too low, the 5 splittings on the surface 0.29 eV (31%) too low and the 3 recombinations 0.28 eV (22%) too high. In rev-vdW-DF2, 29 differences between them of over 0.2 eV (0.87 on average) were 58% off, and 86% had the right sign. So rev-vdW-DF2 missed our pass mark (0.2 eV and 25%, with differences under 50% off and 85% right in sign). RPBE met it. Trends between faces are barely tested. No measured case had a halogen, a precursor or a large ligand, or was on Mo or a silicide.", "That check is of clean faces. Among spectators only two values were checked, water's binding among O on Ru and CO's barrier to burning among O on Rh (with 0.44 of a layer, against the measured 0.5), and the mean absolute error was 0.18 eV (20% of the mean size) in rev-vdW-DF2, 0.33 (37%) in r²SCAN+rVV10, 0.18 (21%) in optB88-vdW and 0.27 (30%) in RPBE. These are too few for a pass.", "A lower arrangement may exist. A fragment that is no step's reactant has seldom had such a start.", "Of 161 random states and tops on covered faces, a search twice as long from another seed found one lower by over 0.1 eV for 29 (18%), by 1.12 eV at most, and only a higher one for 25. It found one for 1 of the 2 that had none.", "In 14 random cases with no spin in the narrower cells, VASP's r²SCAN+rVV10 gave the saddles' heights over their two ends within 0.008 eV of this program's on average (1.0% of their mean size), and 0.04 eV at worst."], "outcome": "Its barrier is unknown, which doesn't show that the step is slow. At the top that was found, a spectator had reacted or been pushed off, or an atom of the slab had left its site. That may mean that the layer leaves it no room or reacts with it, or only that the search failed.", "reaction_energy_eV": {"covered": {"rev-vdW-DF2": -1.52, "r²SCAN+rVV10": -1.9, "optB88-vdW": -1.47, "RPBE": -0.72, "range": "1.18 eV, 84% of their mean size (0.43 eV without RPBE)", "signs": "agree"}, "clean": {"rev-vdW-DF2": -1.56, "r²SCAN+rVV10": -1.85, "optB88-vdW": -1.5, "RPBE": -1.53}}, "doubts": ["Some of these results are doubtful; see the notes after them."], "notes_on_the_results": {"doubts": ["In rev-vdW-DF2 3 of 6 starts of SiH3* didn't stay as they were. The lowest of those bonded to a spectator, or changed or pushed off one, 0.36 eV above the given state."]}, "run_times": ["a search for a fragment's layers with the learned potential PET-MAD (144 atoms): 4,446 s on 16 vCPUs (AMD EPYC).", "anneals by molecular dynamics, and relaxations with a learned potential, and not DFT (124 atoms): 162 s on one shared H100.", "relaxations with a learned potential, and not DFT (124 atoms): 2 s on one shared H100.", "rev-vdW-DF2 relaxation of a slab in our DFT code, 4 runs (124 atoms): 294 to 416 s each on 16 vCPUs (AMD EPYC).", "rev-vdW-DF2 single point on a slab in our DFT code, with a search for lower electronic states, 4 runs (124 to 132 atoms): 66 to 567 s each on 16 vCPUs (AMD EPYC, Intel Xeon).", "a search for a fragment's poses with the learned potential PET-MAD (104 atoms): 205 s on 16 vCPUs (AMD EPYC).", "a search for a step's saddles with the learned potential PET-MAD, 2 runs (104 to 132 atoms): 1,888 to 3,156 s each on 16 vCPUs (AMD EPYC, Intel Xeon).", "a search for a fragment's poses among spectators with the learned potential PET-MAD (132 atoms): 1,505 s on 16 vCPUs (Intel Xeon).", "rev-vdW-DF2 search for a saddle and its ends in our DFT code, with the learned potential PET-MAD choosing the steps (132 atoms): 7,502 s on 16 vCPUs (Intel Xeon).", "r²SCAN+rVV10 single point on a slab in our DFT code, with a search for lower electronic states, 2 runs (124 to 132 atoms): 318 to 622 s each on 16 vCPUs (Intel Xeon).", "optB88-vdW single point on a slab in our DFT code, with a search for lower electronic states, 2 runs (124 to 132 atoms): 88 to 120 s each on 16 vCPUs (Intel Xeon).", "RPBE single point on a slab in our DFT code, with a search for lower electronic states, 2 runs (124 to 132 atoms): 39 to 70 s each on 16 vCPUs (AMD EPYC, Intel Xeon).", "rev-vdW-DF2 force constants of an adsorbate by finite differences in our DFT code, 2 runs (132 atoms): 1,839 to 1,890 s each on 16 vCPUs (Intel Xeon)."]}